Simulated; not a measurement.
{"formula": "LaZnGa", "space_group": "P6_3/mmc", "property": "surface energy and work function", "of": {"face": "(1 0 -1 0)", "termination": "half a plane of La, with ZnGa at 1.30 Å beneath it as cut"}, "method": {"name": "r²SCAN on a slab", "program": "dft", "known_error": "In our r²SCAN tests, work functions were 0.2 eV too low on average and up to 0.7 (37 faces of 16 crystals), and five elements' mean surface energies within 21% of measurement; compounds' are untested."}, "notes": ["The surface stress is rough: in our test on one face of a metal, it went from 0.8 to 1.9 N/m with the mesh and the thickness.", "The cut leaves half of one plane on each side, and a face that ends in a whole plane can have very different values.", "The cut breaks 16.6 La–Ga (3.28 Å), 16.6 La–Zn (3.28 Å), 5.5 La–La (4.02 Å) and 5.5 Zn–Ga (2.59 Å) bonds per nm², for the two new faces together.", "The slab is bare and stoichiometric. A learned potential (PET-OMat) chose its cut and starting positions, from which r²SCAN relaxed it, with its middle held. A reconstruction may have been missed, and no other thickness was tried.", "The remaining notes are on the crystal's structure and ground state.", "A real form can lie above another if it is made at high pressure or temperature. DFT can also misrank two forms, as r²SCAN puts rutile above anatase, and hcp Co above bcc."], "caution": "The crystal's structure or ground state is in some doubt; see the notes after the results.", "structure": {"cell": {"a": 4.493, "c": 8.049}, "sites": [["La", "2a", 0, 0, 0], ["Zn", "2c", "1/3", "2/3", 0.25], ["Ga", "2d", "1/3", "2/3", 0.75]], "relaxed_in": "r²SCAN", "starting_structure": "a calculated one from the Materials Project", "slab": {"atoms": 24, "thickness_A": 15.6, "surface_cell": {"a": 4.49, "b": 8.05, "gamma": 90.0}}}, "values": {"surface_energy_J_per_m2": 1.27, "work_function_eV": 2.05, "tensile_surface_stress_averaged_over_directions_N_per_m": 0.4, "outer_atoms_move_out_from_slab_middle_A": {"La": -0.04}}, "ground_state": {"method": "r²SCAN", "program": "dft", "energy_above_hull_meV_per_atom": 24, "magnetic_order": "none"}, "notes_on_the_results": {"notes": ["Another cut of this face gives 1.38 J/m², as the mean of its two sides.", "The remaining notes are on the crystal's structure and ground state.", "The crystal lies 24 meV per atom above another structure of this formula, one built by analogy with a form of ErZnGa, in space group P6_3mc."]}, "run_times": {"this_property": ["The learned potential PET-OMat, first guess at the structure, which DFT may not use (6 atoms): 11 s on 4 vCPUs (AMD EPYC).", "The learned potential PET-OMat, screening and relaxations of candidate slabs, 3 runs (at most 112 atoms): from 33 s (1 face) to 5.0 min (13 faces) on 16 vCPUs, summing to 6.7 min.", "r²SCAN relaxation in a fixed cell, 5 runs (cell with vacuum): from 23 s (12 atoms, 81 k-points, 6 steps) to 81 s (24 atoms, 45 k-points, 5 steps) on 16 vCPUs (AMD EPYC), summing to 4.0 min.", "r²SCAN single point, 5 runs: from 16 s (12 atoms, 819 k-points) to 94 s (24 atoms, 91 k-points, cell with vacuum) on 16 vCPUs (AMD EPYC), summing to 3.8 min.", "r²SCAN single point, 4 runs: from 17 s (6 atoms, 1,521 k-points) to 1.9 min (6 atoms, 1,560 k-points) on 4 vCPUs (AMD EPYC), summing to 4.0 min.", "Together these used 4.1 vCPU-hours.", "These runs were for 5 cuts of its faces together."]}}